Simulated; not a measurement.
{"formula": "RbYSe2", "space_group": "R-3m", "property": "electric field gradients and quadrupole couplings", "method": {"name": "r²SCAN+rVV10", "program": "dft", "known_error": "In our tests on 74 crystals, 83 quadrupole couplings of various elements lay typically 10% from the measured ones, and within 25% four times in five, though small ones can be far off."}, "notes": ["The gradients are for atoms at rest. Vzz is the tensor's principal value of largest size. A coupling is the size of eQVzz/h, for the isotope's tabulated quadrupole moment Q (Stone, IAEA, INDC(NDS)-0833, 2021).", "The remaining notes are on the crystal's structure and ground state.", "The gap in r²SCAN+rVV10 is typically 20 to 30% too narrow, by our tests."], "values": {"sites": {"Rb": {"Vzz_1e21_V_per_m2": -5.47, "asymmetry": 0.0, "Vzz_axis": "along c", "isotope": "87Rb", "quadrupole_coupling_size_MHz": 17.7, "highest_NQR_line_MHz": 8.84}, "Y": {"Vzz_1e21_V_per_m2": 1.33, "asymmetry": 0.0}, "Se": {"Vzz_1e21_V_per_m2": -0.28, "asymmetry": 0.0}}}, "structure": {"cell": {"a": 4.201, "c": 23.678}, "sites": [["Rb", "3a", 0, 0, 0], ["Y", "3b", 0, 0, 0.5], ["Se", "6c", 0, 0, 0.2326]], "relaxed_in": "r²SCAN+rVV10", "starting_structure": "a calculated one, made by putting other elements into a structure from the Materials Project or the Crystallography Open Database and relaxing it with the learned potential PET-OMat"}, "ground_state": {"method": "r²SCAN+rVV10", "program": "dft", "energy_above_hull_meV_per_atom": 0, "magnetic_order": "none"}, "run_times": {"this_property": ["r²SCAN+rVV10 single point with electric field gradients (4 atoms, 392 k-points): 8 s on 4 vCPUs (AMD EPYC)."]}}